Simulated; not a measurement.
{"formula": "C4H7BF2N2O2", "space_group": "P2_1/c", "property": "Bader charges", "method": {"name": "r²SCAN+rVV10, with Bader's analysis of the density", "program": "our DFT code", "known_error": "In our tests on over 100 crystals, our DFT code's and VASP's mean charges of an element differed by 0.01 e in the median, and by about 0.3 e at most, in perchlorates, where our DFT code's match a calculation with all the electrons."}, "notes": ["Sites are numbered by element in the order of the structure's list, and are given only where an element's atoms differ by 0.05 e or more.", "A Bader charge is not an oxidation state: in a salt it's usually smaller, and in an alloy it also counts how the atoms share the space.", "Our own script averages the atoms' charges, and gives any maximum of the density on a bond between two like atoms of a non-metal or metalloid to those atoms.", "The remaining notes are on the crystal's structure and ground state.", "In a crystal of molecules, the gap in r²SCAN+rVV10 was typically 35 to 45% narrower than by G₀W₀ in our tests."], "structure": {"cell": {"a": 6.623, "b": 13.038, "c": 8.83, "beta": 122.33}, "sites": [["C", "4e", 0.0422, 0.1229, 0.41], ["C", "4e", 0.0852, 0.5856, 0.4008], ["C", "4e", 0.276, 0.0763, 0.4842], ["C", "4e", 0.3419, 0.6818, 0.3282], ["H", "4e", 0.0756, 0.0395, 0.157], ["H", "4e", 0.0794, 0.6461, 0.4834], ["H", "4e", 0.2402, 0.5368, 0.4831], ["H", "4e", 0.3441, 0.057, 0.4005], ["H", "4e", 0.3271, 0.7355, 0.2291], ["H", "4e", 0.3913, 0.7219, 0.4515], ["H", "4e", 0.4786, 0.6247, 0.3568], ["B", "4e", 0.1687, 0.158, 0.7153], ["O", "4e", 0.0188, 0.6542, 0.9805], ["O", "4e", 0.3377, 0.0723, 0.7631], ["N", "4e", 0.1136, 0.6311, 0.2628], ["N", "4e", 0.4115, 0.0498, 0.6502], ["F", "4e", 0.059, 0.1477, 0.8095], ["F", "4e", 0.2887, 0.2509, 0.7509]], "relaxed_in": "r²SCAN+rVV10", "starting_structure": "a measured one from the Crystallography Open Database"}, "values": {"mean_charges_e": {"C": 0.67, "H": 0.09, "B": 2.48, "O": -1.12, "N": -0.91, "F": -0.86}, "charges_of_unlike_sites_e": {"C1": 1.4, "C2": 0.33, "C3": 0.64, "C4": 0.31, "H1": 0.07, "H2": 0.09, "H3": 0.09, "H4": 0.15, "H5": 0.09, "H6": 0.08, "H7": 0.08, "O1": -1.34, "O2": -0.91, "N1": -1.28, "N2": -0.54}, "mean_basin_volumes_Å3": {"C": 8.3, "H": 5.9, "B": 1.1, "O": 13.6, "N": 12.7, "F": 15.8}}, "ground_state": {"method": "r²SCAN+rVV10", "program": "our DFT code", "energy_above_hull_meV_per_atom": 299, "magnetic_order": "none"}, "notes_on_the_results": {"notes": ["The remaining notes are on the crystal's structure and ground state.", "Its volume ends 6% smaller than in the measured structure from which it began. The calculation leaves out thermal and zero-point expansion."]}, "run_times": {"this_property": ["Our DFT code, r²SCAN+rVV10 single point with Bader charges (72 atoms, 60 k-points): 62 s on 16 vCPUs (Intel Xeon)."]}}